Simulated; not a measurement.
{"formula": "Tl5PaSe5", "space_group": "C2/m", "property": "orbital make-up of the electronic states", "method": {"name": "r²SCAN+rVV10, with Löwdin's projections of the states", "program": "our DFT code", "known_error": "In our tests on 61 crystals, our DFT code and VASP agreed within 0.05 eV on a centre and 1 point on a share nine times in ten, but another choice of orbitals often changes a share by 10 to 60% of itself, and typically moves a centre by 0.1 eV, or by 0.3 for an early metal's d and 0.7 for a metal's p."}, "notes": ["Our DFT code projects the states on free atoms' orbitals, made orthogonal by Löwdin's method, and our own script averages over energy, so counts and shares are approximate.", "A shell's centre is the mean energy of the middle 80% of its filled states, over all its element's atoms, and its marks are the means around their 10% and 90% points. Its count includes its share of the bonds, so a formally empty shell has one too.", "Energies are from the valence-band top, and states are counted down to −12 eV, or −17 for Tl 6s, Tl 6p, Pa 6d and Se 4p. A shell may have gaps between its marks, so its centre is a mean and needn't be a level. Weight in a distant band can pull a mark far out, and the centre too.", "In reality the 5f states of Pa are much changed by spin–orbit coupling and by correlation, which are left out, so their figures are only a rough guide.", "The shares of the highest filled and the lowest empty state are means over any states that are degenerate with them. Those within 0.3 eV can differ, since a flatter band nearby can outweigh that state.", "The rest of the states lies in shells that aren't named, such as most elements' outer s, or in no orbital, as between the atoms. Most metals' empty p shells aren't projected on, so their neighbours' counts and shares take in part of that weight.", "The d shell of Pa is wide enough to take in part of the neighbours' states, so its weight in the filled states can be too high.", "These states are calculated without spin–orbit coupling, which would split Se 4p and Tl 6p.", "The remaining notes are on the crystal's structure and ground state.", "Few compounds of Pa have been made, so a missing competing phase is likelier than usual.", "Without spin–orbit coupling, a narrow gap in r²SCAN+rVV10 of a compound of Sb, Te, Hg or Tl can be too wide as well as too narrow.", "With spin–orbit coupling a gap in r²SCAN+rVV10 is usually too narrow, so it needn't be nearer the real one than the gap without."], "structure": {"cell": {"a": 14, "b": 6, "c": 9.122, "beta": 113.51}, "sites": [["Tl", "2a", 0, 0, 0], ["Tl", "4i", 0.2976, 0, 0.1908], ["Tl", "4i", 0.3548, 0, 0.7101], ["Pa", "2c", 0, 0, 0.5], ["Se", "2d", 0, 0.5, 0.5], ["Se", "4i", 0.1415, 0, 0.8059], ["Se", "4i", 0.1596, 0, 0.3975]], "relaxed_in": "r²SCAN+rVV10", "starting_structure": "a calculated one from the Open Quantum Materials Database"}, "values": {"filled_shells": {"Tl 6s": {"electrons_per_atom": 1.8, "centre_eV": -4.57, "lower_mark_eV": -6.1, "upper_mark_eV": -0.8}, "Tl 6p": {"electrons_per_atom": 1.0, "centre_eV": null, "lower_mark_eV": null, "upper_mark_eV": -1.1}, "Pa 6d": {"electrons_per_atom": 2.7, "centre_eV": null, "lower_mark_eV": null, "upper_mark_eV": -0.9}, "Pa 5f": {"electrons_per_atom": 1.7, "centre_eV": -1.1, "lower_mark_eV": -2.5, "upper_mark_eV": -0.3}, "Se 4p": {"electrons_per_atom": 4.4, "centre_eV": -1.95, "lower_mark_eV": -4.4, "upper_mark_eV": -0.6}}, "shares_within_0.3_eV_of_the_valence_band_top_percent": {"Se 4p": 53, "Tl 6s": 22, "Pa 5f": 15, "Pa 6d": 5, "Tl 6p": 2, "the rest": 3}, "shares_within_0.3_eV_of_the_conduction_band_bottom_percent": {"Pa 5f": 78, "Tl 6p": 15, "Se 4p": 2, "Tl 6s": 2, "Pa 6d": 1, "the rest": 1}, "shares_of_the_highest_filled_state_percent": {"Se 4p": 46, "Pa 5f": 29, "Tl 6s": 21, "Tl 6p": 2, "the rest": 2}, "shares_of_the_lowest_empty_state_percent": {"Tl 6p": 53, "Pa 5f": 31, "Tl 6s": 5, "Se 4p": 4, "Pa 6d": 1, "the rest": 6}}, "ground_state": {"method": "r²SCAN+rVV10", "program": "our DFT code", "energy_above_hull_meV_per_atom": 33, "magnetic_order": "none"}, "notes_on_the_results": {"notes": ["Part of Tl 6p lies far down, among the s bands, which pull its lower mark down to −12.1 eV, and can pull its centre too, which comes out at −3.72 eV, so neither is given as a value.", "Part of Pa 6d lies far down, among the s bands, which pull its lower mark down to −12.4 eV, and can pull its centre too, which comes out at −3.92 eV, so neither is given as a value."]}, "run_times": {"this_property": ["Our DFT code, r²SCAN+rVV10 single point with density of states (11 atoms, 75 k-points, 700-point k-mesh for the density of states): 23 s on 16 vCPUs (AMD EPYC)."]}}